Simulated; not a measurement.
{"film": "amorphous Ga–Zn oxide (Ga:Zn = 2:1)", "defect": "one H in an oxygen vacancy", "method": "Plane-wave PAW DFT in VASP 6.6.1, with the potentials In_d, Ga_d_GW, Zn, O and H, at 450 eV, in a periodic amorphous cell of about 72 metal atoms, made self-consistent at the one k-point (¼, ¼, ¼). Each run begins with a rough one in PBEsol, which in a charged cell gives a BRMIX warning, as it starts from neutral atoms. Every run is a single point at a structure that r²SCAN relaxed in our DFT code, in a cell that a learned potential had quenched. A defect's structure is a minimum from a search about one site. It needn't be the lowest there, nor its charge the stable one. The cell has one defect for about 100 O, and a uniform background cancels any charge. Its O are matched to the perfect film's by the least movement, which also names any vacant site, and a distance from the defect is from the nearest of that site and its H. r²SCAN and LAK are meta-GGAs, and HSE06 is a screened hybrid. A shift is a core electron's binding energy, as XPS sees it, less its element's mean in the perfect cell. An initial-state shift has no hole, and is that of the depth of r²SCAN's 1s level, for the metals too. A shift with the hole comes from the cost in total energy of taking an electron from one atom's O 1s, In 3d, Ga 2p or Zn 2p shell and out of the cell, while the valence electrons relax, without spin, and the atoms and the other core electrons are held. That cost less the 1s level's depth is set against its mean over eight O, or two atoms of that metal, drawn at random from the perfect cell, and the difference is added to the initial-state shift. A defect's cell is aligned with the perfect one on the levels of the half of the atoms that lie furthest from the defect. The atoms described are any hydroxyl's O, the nearest metal to any H on metal and, where electrons are trapped, the nearby metal or pair of metals whose spheres gain most s electrons in r²SCAN. Beside an H, those must also match the metals that hold the electrons in our DFT code. If that leaves no O or no metal, the most changed one is added, which is that within 4 Å whose 1s level the defect moves most, up or down. In, Ga and Zn count as bonded to O within 2.65, 2.35 and 2.5 Å, and to H within 2.45, 2.2 and 2.25, and H to O within 1.3.", "film's_making": "The film is modelled by 8 cubic, periodic and stoichiometric cells of 168 atoms, with no surface and no hydrogen of their own. A learned potential cooled each from a melt, at 10 K/ps from 1,900 to 700 K, at no pressure. r²SCAN relaxed the cells to zero pressure, though a cube keeps a shear stress of about 1 GPa, and aged them: it put a vacancy (neutral, and +2) or a proton at each O, or a hydride beside each metal atom, relaxed, undid that and relaxed again, and kept any form that was over 0.04 eV lower with no O–O or metal–metal bond. A wider search can still find lower ones. A sputtered or ALD film isn't made so, and its structure may differ.", "known_errors": "An initial-state shift can have the wrong sign beside a defect: in our first 450 or so defects, r²SCAN's hole added 0.4 to 1.0 eV at a hydroxyl, and took 0.3 to 1.0 eV from a metal with trapped electrons, 0.2 ± 0.1 from a hydride's metal and 0.1 ± 0.2 from an O beside a vacancy. Beside a charged defect that was alone, with no free carriers, the shifts would be roughly 0.2 eV higher for each positive charge and lower for each negative one, which can be 100% of them, and that isn't added. The few drawn atoms leave the zero of the shifts with a hole unsure by about 0.04 eV, or 8% of a shift of 0.5 eV. In five defects' cells, a cutoff of 600 eV or four k-points moved r²SCAN's shifts by at most 0.01 eV, or 2% of their mean size. Between gases, such shifts were within about 5% of those of PySCF with all electrons, though each metal had only two or three gases. No larger cell was tried, and no second code has repeated a film.", "lab_check": "Against hydroxyls' measured O 1s shifts in eight crystalline hydroxides and oxyhydroxides, r²SCAN's were 14% (0.16 eV) off on average, mostly too small, which passes our bar of 25%. LAK's and HSE06's were 12% off. In amorphous InGaZnO₄, ZnGa₂O₄ and ZnAl₂O₄, seven separations of O 1s from a metal's line, less the same in that metal's own oxide, were 92% (0.23 eV) off in r²SCAN, which misses that bar, though the sources themselves scatter by 0.1 to 0.3 eV. The shifts of metal–metal bonds in GaSe and InSe had the right sign and were 33% too small, but are too few for a test. No shift at a vacancy or a hydride was checked.", "series": "XPS shifts: single H atoms in oxygen vacancies in amorphous Ga–Zn oxide (Ga:Zn = 2:1)", "cell": {"name": "cell 2, site 126, from a later search", "atoms_with_no_defect": "Ga48 Zn24 O96", "side_Å": 12.77, "film's_density_g/cm³": 5.08}, "charge": "−1", "hydrogen_is": "H on metal", "metals_about_the_vacant_site_in_the_perfect_film": "Ga2Zn2", "atoms_within_4_Å_of_the_defect_or_described_below,_by_their_numbers_in_this_cell,_xyz_in_Å": "the vacant site: 0.04 -0.40 -1.06; H 167: 0.00 0.00 0.00; Zn 54: 1.50 -0.68 0.40; Ga 24: -0.81 1.55 -0.04; Ga 8: -0.45 -1.85 -1.94; Zn 63: 1.38 -0.26 -2.68; O 136: 0.51 2.15 1.14; O 83: -0.44 2.08 -1.76; O 144: -1.81 -2.16 -0.44; O 122: -2.53 0.73 0.07; O 127: 2.69 -0.84 -1.20; O 121: 0.76 -2.06 1.59; O 131: 0.64 -3.24 -1.18; Ga 20: -2.77 -0.99 0.60; O 106: 2.91 0.55 1.16; Ga 0: 2.27 2.31 0.82; Ga 19: -0.48 -1.76 2.98; O 119: -1.50 -2.68 -3.22; O 159: -2.24 -1.28 2.38; Ga 43: 0.52 -3.58 0.59; O 82: 2.09 1.59 -3.36; O 149: -1.86 3.08 0.69; Zn 70: -0.31 2.46 2.77; Zn 71: 1.29 3.04 -2.15; O 94: 0.02 -0.27 3.89; O 139: 2.52 -1.49 -3.87", "about_this_form": ["Its H is bonded as at charge +1, and metals nearby trap the two further electrons. Except in Ga-rich films with no In, such forms nearly always lie over their site's form at +1 in HSE06, even with the Fermi level at the conduction edge.", "The film doesn't go back once this defect is undone, so its changes include a lasting rearrangement."], "atoms": [{"line": "O 1s of atom 119", "is": "the most changed O within 4 Å", "neighbours_(and_how_many_O_each_metal_has)": "Ga at 1.85 Å (3 O), Ga at 1.92 Å (5 O), Ga at 1.99 Å (5 O)", "from_the_defect_Å": 3.5, "in_the_perfect_film": "Ga at 1.82 Å (4 O), Ga at 1.98 Å (5 O), Zn at 2.05 Å (4 O), Ga at 2.25 Å (5 O)", "moved_from_there_Å": 0.24, "initial-state_shift_in_r²SCAN_eV": -0.63, "of_which_the_change_from_the_perfect_film_eV": -0.69, "shift_with_the_hole_eV": {"r²SCAN": -0.8, "LAK": -0.85, "HSE06": -0.83}}, {"line": "Zn 2p of atom 54", "is": "the nearest metal to an H on metal", "neighbours": "O at 1.97, 2.00 and 2.02 Å; H at 1.69 Å; nearest metal Zn at 2.91 Å", "from_the_defect_Å": 1.69, "in_the_perfect_film": "O at 2.01, 2.02, 2.02 and 2.04 Å; nearest metal Zn at 2.89 Å", "moved_from_there_Å": 0.19, "initial-state_shift_in_r²SCAN_eV": 0.79, "of_which_the_change_from_the_perfect_film_eV": 0.42, "shift_with_the_hole_eV": {"r²SCAN": 0.46, "LAK": 0.43, "HSE06": 0.47}}, {"line": "Ga 2p of atom 8", "is": "a metal with a share of the trapped electrons", "neighbours": "O at 1.85, 1.93 and 2.05 Å; nearest metal Zn at 2.54 Å", "from_the_defect_Å": 1.77, "in_the_perfect_film": "O at 1.82, 1.83, 1.85 and 1.87 Å; nearest metal Ga at 3.00 Å", "moved_from_there_Å": 0.5, "s_electrons_gained_in_r²SCAN": 0.12, "initial-state_shift_in_r²SCAN_eV": -0.17, "of_which_the_change_from_the_perfect_film_eV": -0.19, "shift_with_the_hole_eV": {"r²SCAN": -0.74, "LAK": -0.74, "HSE06": -0.78}}, {"line": "Zn 2p of atom 63", "is": "a metal with a share of the trapped electrons", "neighbours": "O at 2.05, 2.05 and 2.09 Å; nearest metal Ga at 2.54 Å", "from_the_defect_Å": 2.11, "in_the_perfect_film": "O at 1.91, 1.98, 2.05, 2.06 and 2.49 Å; nearest metal Ga at 2.87 Å", "moved_from_there_Å": 0.43, "s_electrons_gained_in_r²SCAN": 0.07, "initial-state_shift_in_r²SCAN_eV": 0.68, "of_which_the_change_from_the_perfect_film_eV": 1.11, "shift_with_the_hole_eV": {"r²SCAN": 0.01, "LAK": -0.01, "HSE06": -0.02}}], "other_atoms_within_4_Å": {"columns": "the atom (and its neighbours), its distance from the defect in Å, its initial-state shift in r²SCAN, and the change in that from the perfect film, in eV", "rows": ["Ga 24 (4 O and 1 H, was 4 O) 1.75 -0.19 -0.01", "O 136 (Ga2Zn) 2.48 -0.16 -0.33", "O 83 (Ga2Zn) 2.62 -0.33 0.24", "O 144 (Ga3) 2.63 0.28 -0.16", "O 122 (Ga3) 2.64 0.10 -0.32", "O 127 (GaZn3) 2.68 -0.35 0.27", "O 121 (Ga2Zn) 2.72 0.37 -0.10", "O 131 (Ga2Zn) 2.91 -0.22 -0.30", "Ga 20 (4 O) 3.00 0.07 -0.18", "O 106 (Ga2Zn2) 3.18 0.30 0.14", "Ga 0 (4 O) 3.34 -0.25 -0.20", "Ga 19 (4 O) 3.49 -0.11 -0.15", "O 159 (Ga3) 3.51 0.33 -0.08", "Ga 43 (4 O) 3.61 0.07 -0.06", "O 82 (GaZn3) 3.66 0.05 0.33", "O 149 (Ga3, was Ga2Zn) 3.67 -0.41 -0.09", "Zn 70 (3 O, was 4 O) 3.72 0.21 0.31", "Zn 71 (4 O) 3.82 -0.05 0.20", "O 94 (GaZn2) 3.90 -0.42 -0.50", "O 139 (Ga2Zn) 3.90 -0.28 0.27"]}, "initial-state_shifts_in_r²SCAN_of_the_cell's_95_O": {"mean_change_from_the_perfect_film_of_the_14_within_4_Å_eV": -0.09, "greatest_eV": {"here": 0.98, "at_the_same_sites_in_the_perfect_film": 0.93}, "number_over_+0.8_eV": {"here": 4, "at_the_same_sites_in_the_perfect_film": 3}}, "rough_addition_to_the_shifts_beside_the_defect_if_it_were_alone,_with_no_background_or_free_carriers,_as_a_point_charge_in_the_film's_calculated_static_permittivity_eV": -0.25, "mean_seconds_for_one_hole_on_16_vCPUs,_with_the_last_two_starting_from_r²SCAN's_orbitals": {"the start in PBEsol": 288, "r²SCAN": 349, "LAK": 365, "HSE06": 3090}, "run_times": ["r²SCAN ground state, with core levels and field gradients, in VASP, 2 runs (168 atoms): 451 to 581 s each on 16 vCPUs (AMD EPYC, Intel Xeon).", "single points with a core hole in r²SCAN, then LAK, then HSE06, in VASP, 4 runs (168 atoms): 3,443 to 4,821 s each on 16 vCPUs (AMD EPYC, Intel Xeon).", "LAK ground state, with core levels and field gradients, in VASP (168 atoms): 793 s on 16 vCPUs (AMD EPYC).", "HSE06 ground state, with core levels and field gradients, in VASP (168 atoms): 2,946 s on 16 vCPUs (Intel Xeon)."]}